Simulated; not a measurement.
{"formula": "Nb2Rh6B", "space_group": "Fm-3m", "property": "optical response and colour of a metal", "method": {"name": "r²SCAN", "program": "dft", "known_error": "In our tests on 21 metals, its reflectance near 633 nm missed the measured one by 4 percentage points in the median, but by 19 to 28 in copper, TiN and AuAl₂, and in an earlier test by 38 in VN."}, "notes": ["The spectrum is that of independent particles, without local fields or spin–orbit coupling. The free electrons' damping isn't calculated, but taken as 0.1 eV. The transitions between bands are smeared by 0.1 eV, and their lifetimes, which would smooth peaks and dips, are left out.", "A reflectance is a flat surface's at normal incidence, and the colour is that of its mirror reflection in daylight. They and ε are means over polarisations. The film is free-standing and has that mean ε, and the sunlight is AM1.5G. The sphere is far smaller than the wavelength, and a value for a range is a mean over photon energy.", "The lowest plasmon is taken as the first energy at which ε₁ rises through zero with an ε₂ under 2, or under 5 if that zero is sharp. The strongest peak of energy loss can lie far higher. Over 8 eV ε₁ often grazes zero, so the plasmon can be many eV wide, and another zero could have counted. Its energy hasn't been tested against measurement."], "values": {"unscreened_plasma_energy_of_free_electrons_eV": 3.46, "lowest_plasmon_eV": 11.63, "interband_onset_eV": null, "reflectance_percent": {"450 nm": 66, "550 nm": 63, "633 nm": 59, "650 nm": 58}, "permittivity_at_633_nm": {"ε1": 32, "ε2": 37}, "interband_ε2": {"0.5 eV": 56, "0.75 eV": 52, "1 eV": 36, "1.25 eV": 25, "1.5 eV": 26, "2 eV": 40, "3 eV": 41, "5 eV": 7.9}, "colour_CIELAB": {"L*": 83, "a*": 0, "b*": -3, "C*": 3}, "sunlight_absorbed_by_an_opaque_piece_percent": 40, "daylight_through_a_10_nm_film_percent": 8, "absorption_of_a_small_sphere_in_water_um2_per_um3": {"400 to 700 nm": 5.2, "700 to 1350 nm": 3.2}, "mean_interband_ε2_from_800_to_2500_nm": 38}, "structure": {"cell": {"a": 7.913}, "sites": [["Nb", "8c", 0.25, 0.25, 0.25], ["Rh", "24e", 0.2575, 0, 0], ["B", "4a", 0, 0, 0]], "relaxed_in": "r²SCAN", "starting_structure": "a calculated one from the Open Quantum Materials Database"}, "ground_state": {"method": "r²SCAN", "program": "dft", "energy_above_hull_meV_per_atom": 8, "magnetic_order": "none"}, "notes_on_the_results": {"notes": ["The mean ε₁ first rises through zero at 0.39 eV, but with an ε₂ of 65 that is too damped to count as a plasmon. The lowest zero that is sharp, or has little loss, is the plasmon at 11.63 eV.", "Up to 8 eV, the mean ε₂ of the transitions between bands has local peaks of 61 at 0.6 eV and 47 at 2.6 eV. It is already over 1 at 0.3 eV, the lowest energy that is looked at, so no onset is given. A clear window, in which it stays under 1 just above the plasmon, is looked for only where the plasmon lies under 5 eV.", "Between 0.5 and 5 eV, a small sphere of it in water absorbs with its most prominent peak at 1.24 eV, where its cross-section for each volume is 3.6 μm² per μm³ and ε is 13 + 26i. By 5 eV that cross-section has risen further, to 57. The sphere's plasmon needs ε₁ near −3.5 and a small ε₂."]}, "run_times": {"this_property": ["r²SCAN single point with independent-particle optics (9 atoms, 8×8×8 k-mesh, 146 bands, k·p interpolation between the k-points): 52 s on 4 vCPUs (AMD EPYC)."]}}